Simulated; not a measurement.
{"formula": "CaB4S7", "space_group": "Pmn2_1", "property": "point defect", "of": {"defect": "N on S's site", "site": ["S", "4b", 0.2402, 0.8385, 0.5111]}, "method": {"name": "HSE06 supercell at one k-point, with the atoms held where r²SCAN left them after a search in PBEsol, and corrected for its size", "program": "VASP 6.6.1, with our DFT code for the band gap and the permittivities, and pydefect 0.10.1 for the correction", "known_error": "Only two deep acceptors' levels were checked, which were 0.06 and 0.13 eV deeper than measured; it binds localised holes less deeply than our study in r²SCAN, by up to 2 eV in the widest gaps."}, "notes": ["Only the nearest neighbours are listed, so longer bonds may be left out.", "The remaining notes are on the crystal's structure and ground state.", "The gap in r²SCAN is typically 20 to 30% too narrow, by our tests."], "caution": "Some of these results are doubtful; see the notes after them.", "values": {"host_band_gap_eV": 3.77, "stable_charges": [1, 0, -1], "further_charges_may_be_stable": true, "transition_levels": [{"charges": "+1/0", "above_valence_band_eV": 0.02, "below_conduction_band_eV": 3.75}, {"charges": "0/-1", "above_valence_band_eV": 0.36, "below_conduction_band_eV": 3.41}]}, "structure": {"cell": {"a": 13.165, "b": 5.469, "c": 5.27}, "sites": [["Ca", "2a", 0, 0.1569, 0], ["B", "4b", 0.1228, 0.6694, 0.3721], ["B", "4b", 0.2475, 0.1744, 0.389], ["S", "2a", 0, 0.8238, 0.4878], ["S", "4b", 0.1232, 0.3328, 0.4668], ["S", "4b", 0.1255, 0.7124, 1.0106], ["S", "4b", 0.2402, 0.8385, 0.5111]], "relaxed_in": "r²SCAN", "starting_structure": "a calculated one from the Alexandria database"}, "ground_state": {"method": "r²SCAN", "program": "our DFT code", "energy_above_hull_meV_per_atom": 43, "magnetic_order": "none"}, "notes_on_the_results": {"notes": ["Charges from +1 to −1 were calculated, in a supercell of 96 atoms whose images lie 10.9 Å apart. There, at one mean-value k-point, away from Γ, VASP relaxed 13 defect structures with PBEsol, and then, with r²SCAN, the best at each charge that the defect held. A relaxation stops, often at its first step in the second functional, once it is predicted to gain under 4 meV more in the first or 8 meV in the second, and that gain is counted. One that runs out of steps may have up to 50 meV left. The size correction (after Kumagai and Oba) uses a static permittivity of 11.1 to 17.9 by axis. Of three sites it is on the one that is lowest at a charge of −1, by 0.49 and 0.63 eV in PBEsol. Its other charges were started only there, and on another site its levels may differ. Of the four sites that S has, only three were calculated.", "VASP then ran HSE06 on four of the defect's structures and on the perfect cell, with the atoms held. Those are the states that were stable in r²SCAN or might become so, and the hybrid hasn't tested any other charge. The valence-band top is the perfect cell's highest level, moved by r²SCAN's step from its k-point to the true top, and the gap of 3.8 eV is HSE06's by our DFT code.", "As the Fermi level rises through the gap, the defect's charge goes from +1 to 0, then −1. (+1/0) lies 0.02 eV above the valence-band top and 3.75 eV below the conduction-band bottom. (0/−1) lies 0.36 eV above the valence-band top and 3.41 eV below the conduction-band bottom.", "Counting from the valence-band top, the study from r²SCAN's energies, in the same gap, has (0/−1) at 0.59 eV. That study's energy at a charge of 0 isn't plain r²SCAN's, whose self-interaction tends to spread a carrier. The trapped hole's energy is taken from its orbital, as calculated in the same structure without that carrier.", "At a charge of −1, it has 3 B at 1.51 to 1.54 Å, where S had 3 B at 1.94 to 2.00 Å, and lies 0.4 Å off the site. At a charge of 0, with one unpaired electron and 55% of the atoms' spin on one S, it has 3 B at 1.49 to 1.53 Å, where S had 3 B at 1.94 to 2.00 Å, and lies 0.4 Å off the site. At a charge of +1, it has 2 B at 1.47 to 1.55 Å and 1 S at 1.78 Å, where S had 3 B at 1.94 to 2.00 Å (of which 1 B is now 3.20 Å away), and lies 0.8 Å off the site.", "With self-interaction taken out, the study in r²SCAN traps a hole 0.59 eV from the valence-band top, at a charge of 0. Methods can differ by half an eV or more on such a carrier, even on one structure.", "No starting structure put a second hole into the first one's distortion, so a state with two may lie lower than any here, which would deepen its level or add one.", "The level (+1/0) lies so near the valence-band top that the charge +1 may not be stable. In the study in r²SCAN, the last hole at a charge of +1 is bound hardly more deeply, if at all, than one that traps itself in the perfect crystal, which gains 0.28 eV with its self-interaction avoided. So it may belong or pass to the host, and that charge may not be stable. HSE06 often makes so wide a gap too narrow, by a few tenths of an eV or, in the widest, by over 2 eV, so levels may lie further from one edge or both than is given, and one just inside the true gap may be missed."]}, "run_times": {"this_property": ["Our DFT code, r²SCAN single point (24 atoms, 36 k-points): 22 s on 4 vCPUs (Intel Xeon).", "Our DFT code, HSE06 single point with band energies (24 atoms, 18 k-points, bands at 6 k-points): 99 s on 16 vCPUs (AMD EPYC).", "Our DFT code, r²SCAN single point with band energies (24 atoms, 64 k-points, bands at 4 k-points): 52 s on 4 vCPUs (Intel Xeon).", "Our DFT code, r²SCAN DFPT Γ-point phonons, permittivity and Born charges with their ground state (24 atoms, 36 k-points, further k-points of its own for the field's response): 71 s on 16 vCPUs (AMD EPYC).", "Our DFT code, r²SCAN DFPT Γ-point phonons with their ground state (24 atoms, 100 k-points): 90 s on 16 vCPUs (AMD EPYC).", "pydefect, finite-size charge corrections, 26 runs: 2 to 8 s each on 4 vCPUs (AMD EPYC), summing to 1.8 min.", "Its runs, timed or not, include those on the perfect crystal, and the semilocal search for the defect's structures."]}}